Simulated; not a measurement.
{"formula": "La5NiGa2", "space_group": "Pbam", "property": "relaxed structure and formation energy", "method": {"name": "r²SCAN", "program": "dft", "known_error": "On alloys and other crystals with few anions or none in our tests, it missed measured formation enthalpies by 0.05 eV per atom and volumes by 1.5% on average. Its competing phases and elements may have used any of our builds. Put on one zero, their energies agreed within 0.13 meV per atom in nine of ten, but about one magnetic run in fifty ended in another state."}, "notes": ["A learned potential took the relaxation's first steps, and DFT finished it. No distortion of lower symmetry was looked for, except any that an order of spins or orbitals brings, so the crystal may be unstable against one.", "The hull is built from a list of measured and predicted phases of these elements, in the same method. Most of those were relaxed by a learned potential and then loosely by DFT, which in a few left the potential's cell as it was.", "In our tests the cohesive energies of 22 transition metals missed by 0.4 eV per atom on average, and a compound carries its elements' errors in proportion.", "The states at the Fermi level are averaged over about 0.1 eV.", "A label such as La1 counts that element's sites, in the structure's order.", "The formation energy is relative to double hcp La, ferromagnetic fcc Ni and α-Ga.", "Our list of phases has no other structure of this formula, so none was compared."], "values": {"formation_energy_eV_per_atom": -0.422, "energy_above_hull_meV_per_atom": 25, "cohesive_energy_eV_per_atom": 4.17, "band_gap_eV": 0.0, "states_at_fermi_level_per_eV_per_atom": 0.94, "unenhanced_sommerfeld_coefficient_mJ_per_K2_per_mol_of_atoms": 2.21, "density_g_per_cm3": 6.38, "volume_Å3_per_atom": 29.03, "magnetic_order": "none", "dimensions_of_bonding": 3, "is_polar": false, "nearest_neighbours_Å": {"La–Ni": 2.7, "La–Ga": 3.2}, "neighbours": {"La1": "4 Ga at 3.20 Å, 8 La (4 at 3.61, 2 at 3.78 and 2 at 3.81 Å) and 2 Ni at 3.93 Å", "La2": "1 Ni at 2.70 Å, 4 Ga (2 at 3.31 and 2 at 3.39 Å) and 6 La (3 at 3.78, 1 at 3.81 and 2 at 3.87 Å)", "La3": "2 Ni at 2.96 Å, 3 Ga (1 at 3.25, 1 at 3.31 and 1 at 3.53 Å) and 7 La at 3.46 to 3.87 Å", "Ni": "8 La (2 at 2.70, 4 at 2.96 and 2 at 3.93 Å)", "Ga": "9 La at 3.20 to 3.53 Å"}, "lowest_mixture_of_other_formulas": [{"formula": "La5Ga3", "space_group": "P4/ncc", "share_of_atoms": 0.597, "formation_energy_eV_per_atom": -0.557, "structure_is_from": "the Materials Project"}, {"formula": "La12Ni6Ga", "space_group": "Im-3", "share_of_atoms": 0.383, "formation_energy_eV_per_atom": -0.27, "structure_is_from": "Alexandria"}, {"formula": "La5Ni2Ga3", "space_group": "Cmcm", "share_of_atoms": 0.02, "formation_energy_eV_per_atom": -0.533, "structure_is_by_analogy": true}], "energy_above_that_mixture_meV_per_atom": 25}, "structure": {"cell": {"a": 7.858, "b": 12.279, "c": 4.815}, "sites": [["La", "2a", 0, 0, 0], ["La", "4g", 0.1366, 0.2979, 0], ["La", "4h", 0.1809, 0.5801, 0.5], ["Ni", "2c", 0, 0.5, 0], ["Ga", "4h", 0.0814, 0.8366, 0.5]], "relaxed_in": "r²SCAN", "before_relaxation": {"source": "a calculated one from the Alexandria database", "space_group": "Pbam", "cell": {"a": 7.807, "b": 12.363, "c": 4.813}, "sites": [["La", "2a", 0, 0, 0], ["La", "4g", 0.1392, 0.2944, 0], ["La", "4h", 0.1794, 0.5789, 0.5], ["Ni", "2c", 0, 0.5, 0], ["Ga", "4h", 0.0804, 0.8369, 0.5]]}}, "notes_on_the_results": {"notes": ["The relaxed crystal is itself among the listed phases, one from Alexandria.", "No lower state came from starting with parallel or opposed spins."]}, "run_times": {"relaxation_and_ground_state": ["The learned potential PET-OMat, first guess at the structure, which DFT may not use (16 atoms): 9 s on 4 vCPUs (Intel Xeon).", "r²SCAN single point, 2 runs (16 atoms): 29 s (96 k-points, light settings) and 68 s (24 k-points, spin-polarised) on 4 vCPUs.", "r²SCAN single point, 11 runs (16 atoms): from 18 s (192 k-points) to 53 s (96 k-points, spin-polarised, light settings) on 16 vCPUs (AMD EPYC), summing to 5.3 min.", "r²SCAN relaxation (16 atoms, 96 k-points, 7 steps): 29 s on 16 vCPUs (AMD EPYC).", "r²SCAN single point with band energies (16 atoms, 96 k-points, bands at 108 k-points): 39 s on 16 vCPUs (AMD EPYC).", "Together these used 1.8 vCPU-hours."]}}